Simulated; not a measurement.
{"material": "ZnO with Cd on 8.33% of the cation sites, as a (0001) film at +3% biaxial strain", "wanted": "its permittivity, stiffness and piezoelectric constants", "series": ["ZnO with 4 X on cation sites, in a cell of 48 formula units, as a film at +3% strain: the element X changes", "ZnO with 4 Cd on cation sites, in a cell of 48 formula units, as a film: the strain changes", "ZnO with n Cd on cation sites, in a cell of 48 formula units, as a film at +3% strain: the number n changes"], "method": "Plane-wave PAW DFT in our DFT code, at 0 K, in a neutral periodic cell of 48 formula units, Zn44Cd4O48, with a smooth cutoff centred at 570 eV (510 in HSE06). Structures were searched with the learned potential PET-MAD, and relaxed on the forces of r²SCAN+rVV10. The cations are in one fixed quasi-random arrangement. The film is a bulk cell with no surfaces, whose plane is held at this strain from the same composition's stress-free wurtzite phase (positive is tensile). Its height is free. Values in r²SCAN, PBEsol and LDA are each relaxed again in that functional, on its own lattice. Gaps are between the last filled and the first empty level on four k-points that include Γ, after a search for lower electronic states, and HSE06's are on the r²SCAN+rVV10 structures. Optical permittivities and Born charges are by perturbation theory, on k-points that our DFT code refines. The ions' harmonic response, the stiffness and the Berry phases are by finite differences on a shifted 2×2×2 k-mesh.", "definitions": "Permittivities are relative and at fixed strain, stiffnesses are at fixed field, and piezoelectric constants are the proper ones. All are those of one domain, with no part from moving walls, hopping defects or a change of phase. Axis 3 is c, from a cation to the anion that it bonds along c, and the tensors are averaged about it. d33f = e33/C33 and e31f = e31 − e33·C13/C33 are a clamped film's, kt² = e33²/(e33² + ε₀·ε33·C33), and the sound speed is the longitudinal one at open circuit. Stiffnesses are the slopes of the stress in the strained state, and C13 is that of σ3. The effective polar frequency is that at which one vibration with all the Born charges' strength would give the ions' part of the permittivity. The shifts are means along axis 3, for a field or a strain along it, and linearity is tested only there. Coordinations are Hoppe's effective ones.", "known_errors": ["Mean errors of r²SCAN+rVV10 against measurements at room temperature, with marks that were set beforehand: undoped wurtzites' stiffness, 5% on 15 values (mark 10%); undoped wurtzites' piezoelectric constants, 17% on 6 values (mark 20%); undoped wurtzites' static permittivity, 8% on 5 values (mark 15%); d33 in wurtzite alloys other than AlScN, 57% on 4 values (mark 30%), which misses; their gain in d33, 37% on 6 changes with doping (mark 50%); wurtzites' optical permittivity, 12% on 11 values (mark 10%) and 37% on 5 changes with doping (mark 50%), which misses.", "For ZnO and its alloys alone, the sizes were off by these amounts: static permittivity +12 to +18% (2 values); constants e +9 to +43% (3 values); constants d +71 to +122% (2 values); stiffness −19 to +14% (5 values); optical permittivity +13 to +20% (7 values).", "Most alloys' measured values are films' or resonators', and laboratories differ by up to about half, so that error may not all be the method's. Strained films, GaN's piezoelectric constants and hosts other than AlN, GaN and ZnO weren't checked against measurements.", "Against denser k-meshes, in three alloys, the semilocal permittivities, stiffnesses and e33 moved by 0.2% at most, and the shears' e by under 2%.", "In 8 polar cells VASP, along our DFT code's patterns of shifts, differed on average by 12.6% in the ions' part of ε33, 1.2% in e33 and 0.3% in C33.", "In 12 nitride alloys, the standard deviation between two or three quasi-random arrangements was 0 to 8% in e33, 1 to 12% in d33f and 0 to 5% in ε33."], "doubts": ["Some of these results are doubtful; see the notes after them."], "phases": {"wurtzite": {"static_permittivity_33": {"r²SCAN+rVV10": 10.85, "r²SCAN": 10.9, "PBEsol": 12.22, "LDA": 11.43}, "static_permittivity_11": {"r²SCAN+rVV10": 9.62, "r²SCAN": 9.79, "PBEsol": 11.28, "LDA": 10.5}, "optical_permittivity_33": {"r²SCAN+rVV10": 4.57, "r²SCAN": 4.52, "PBEsol": 5.58, "LDA": 5.34}, "optical_permittivity_11": {"r²SCAN+rVV10": 4.65, "r²SCAN": 4.59, "PBEsol": 5.72, "LDA": 5.48}, "e33_C_per_m2": {"r²SCAN+rVV10": 1.9, "r²SCAN": 1.82, "PBEsol": 1.77, "LDA": 1.85}, "e31_C_per_m2": {"r²SCAN+rVV10": -0.45, "r²SCAN": -0.39, "PBEsol": -0.38, "LDA": -0.44}, "e15_C_per_m2": {"r²SCAN+rVV10": -0.41, "r²SCAN": -0.38, "PBEsol": -0.39, "LDA": -0.43}, "d33f_pm_per_V": {"r²SCAN+rVV10": 12.86, "r²SCAN": 12.2, "PBEsol": 11.91, "LDA": 11.34}, "e31f_C_per_m2": {"r²SCAN+rVV10": -1.81, "r²SCAN": -1.63, "PBEsol": -1.54, "LDA": -1.69}, "thickness_coupling_kt2_percent": {"r²SCAN+rVV10": 20.3, "r²SCAN": 18.7, "PBEsol": 16.3, "LDA": 17.2}, "C33_GPa": {"r²SCAN+rVV10": 148, "r²SCAN": 149, "PBEsol": 149, "LDA": 163}, "C11_GPa": {"r²SCAN+rVV10": 195, "r²SCAN": 192, "PBEsol": 186, "LDA": 204}, "C12_GPa": {"r²SCAN+rVV10": 118, "r²SCAN": 110, "PBEsol": 105, "LDA": 120}, "C13_GPa": {"r²SCAN+rVV10": 106, "r²SCAN": 101, "PBEsol": 97, "LDA": 110}, "C44_GPa": {"r²SCAN+rVV10": 41, "r²SCAN": 42, "PBEsol": 39, "LDA": 41}, "sound_speed_along_c_km_per_s": {"r²SCAN+rVV10": 5.68, "r²SCAN": 5.67, "PBEsol": 5.57, "LDA": 5.76}, "gap_eV": {"r²SCAN+rVV10": 1.07, "r²SCAN": 1.12, "PBEsol": 0.6, "LDA": 0.68, "HSE06": 2.37}, "lattice_constants_A": {"r²SCAN+rVV10": [3.354, 5.044], "r²SCAN": [3.365, 5.067], "PBEsol": [3.357, 5.074], "LDA": [3.314, 5.01]}, "what_explains_them_in_r²SCAN+rVV10": {"c_over_a": 1.504, "mean_u": 0.399, "least_and_most_buckling_of_a_column_A": [0.4, 0.54], "volume_per_cation_site_A3": 24.57, "density_g_per_cm3": 5.764, "by_element": {"Zn": {"coordination": 4.0, "bond_A": 1.99, "bader_charge_e": 1.29, "born_charge_11_33_e": [2.14, 2.13], "shift_against_O_pm_per_MV_per_cm": 0.38, "shift_against_O_pm_per_percent_of_strain": 1.67}, "Cd": {"coordination": 4.0, "bond_A": 2.192, "bader_charge_e": 1.22, "born_charge_11_33_e": [2.22, 2.25], "shift_against_O_pm_per_MV_per_cm": 0.53, "shift_against_O_pm_per_percent_of_strain": 2.73}, "O": {"coordination": 3.9, "bond_A": 1.999, "bader_charge_e": -1.28, "born_charge_11_33_e": [-2.15, -2.14]}}, "mean_stress_in_the_plane_GPa": 5.6, "effective_polar_frequency_11_33_per_cm": [379, 336], "ions'_part_of_the_permittivity_33": {"linear": 6.27, "between fields of ±1 MV/cm": 6.28}, "with_the_ions_clamped": {"e33_C_per_m2": -0.56, "C33_GPa": 259}, "ions'_part_of_e33_C_per_m2": {"linear": 2.46, "between strains of ±0.5%": 2.46}}}}, "changes": {"from": "ZnO with Cd on 8.33% of the cation sites, as a (0001) film at 0% biaxial strain", "the wurtzite phase's static permittivity along c": {"r²SCAN+rVV10": 0.98, "r²SCAN": 0.91, "PBEsol": 0.82, "LDA": 0.81, "methods_agree_on_the_sign": "yes"}, "the wurtzite phase's e33, in C/m²": {"r²SCAN+rVV10": 0.53, "r²SCAN": 0.52, "PBEsol": 0.49, "LDA": 0.5, "methods_agree_on_the_sign": "yes"}, "the wurtzite phase's d33 with its plane clamped, in pm/V": {"r²SCAN+rVV10": 6.31, "r²SCAN": 5.92, "PBEsol": 5.64, "LDA": 5.32, "methods_agree_on_the_sign": "yes"}, "the wurtzite phase's thickness coupling kt², in %": {"r²SCAN+rVV10": 11.0, "r²SCAN": 10.2, "PBEsol": 8.9, "LDA": 9.2, "methods_agree_on_the_sign": "yes"}, "the wurtzite phase's C33, in GPa": {"r²SCAN+rVV10": -61, "r²SCAN": -59, "PBEsol": -55, "LDA": -62, "methods_agree_on_the_sign": "yes"}}, "r²SCAN+rVV10_structure_of_the_wurtzite_phase": {"cell_A": [[10.063, 0.0, 0.0], [0.0, 11.62, 0.0], [0.0, 0.0, 10.088]], "fractional_positions": {"Zn": "0.9992 0.0019 0.9999; 0.1654 0.2497 0.9986; 0.0015 0.1669 0.2519; 0.1613 0.4153 0.2455; 0.9954 0.0004 0.5016; 0.1617 0.2508 0.5029; 0.9997 0.1671 0.7500; 0.1622 0.4167 0.7556; 0.9984 0.5009 0.0001; 0.1646 0.7495 0.9995; 0.0023 0.6662 0.2518; 0.1620 0.9155 0.2450; 0.9947 0.4996 0.5019; 0.1608 0.7512 0.5018; 0.0003 0.6654 0.7494; 0.1632 0.9167 0.7552; 0.3326 0.9998 0.0026; 0.5007 0.2472 0.0029; 0.3304 0.1699 0.2467; 0.5028 0.4107 0.2484; 0.5052 0.2451 0.4969; 0.3306 0.1635 0.7541; 0.3318 0.5013 0.0073; 0.4978 0.7516 0.9941; 0.3300 0.6726 0.2480; 0.5014 0.9200 0.2463; 0.5038 0.7519 0.5066; 0.3293 0.6716 0.7531; 0.5012 0.9180 0.7536; 0.6682 0.0004 0.0000; 0.8339 0.2491 0.0008; 0.6692 0.1651 0.2497; 0.8369 0.4117 0.2504; 0.6725 0.9990 0.5012; 0.8335 0.2489 0.5005; 0.6696 0.1620 0.7511; 0.8377 0.4144 0.7517; 0.6687 0.4976 0.9991; 0.8375 0.7524 0.9969; 0.8367 0.9206 0.2504; 0.6753 0.4999 0.5021; 0.8353 0.7510 0.5039; 0.6702 0.6701 0.7528; 0.8354 0.9175 0.7509", "Cd": "0.3321 0.9996 0.4926; 0.4992 0.4143 0.7454; 0.3308 0.5017 0.4857; 0.6670 0.6680 0.2440", "O": "0.0003 0.0038 0.1964; 0.1644 0.2503 0.1954; 0.9987 0.1650 0.4501; 0.1477 0.4101 0.4414; 0.0003 0.0014 0.6998; 0.1669 0.2506 0.7017; 0.9998 0.1673 0.9471; 0.1663 0.4173 0.9540; 0.9975 0.5014 0.1971; 0.1640 0.7500 0.1960; 0.9978 0.6644 0.4501; 0.1486 0.9113 0.4414; 0.9998 0.4999 0.6996; 0.1636 0.7527 0.6997; 0.0004 0.6656 0.9465; 0.1655 0.9168 0.9532; 0.3308 0.0017 0.2033; 0.5012 0.2450 0.2000; 0.3311 0.1831 0.4431; 0.5176 0.4101 0.4486; 0.3312 0.9969 0.7121; 0.5000 0.2316 0.6939; 0.3328 0.1667 0.9521; 0.4978 0.4157 0.9651; 0.3334 0.5006 0.2096; 0.4862 0.7588 0.1894; 0.3335 0.6868 0.4449; 0.5168 0.9115 0.4430; 0.3172 0.5085 0.7045; 0.5000 0.7505 0.7056; 0.3314 0.6661 0.9511; 0.5005 0.9193 0.9510; 0.6692 0.0000 0.1969; 0.8353 0.2469 0.1983; 0.6710 0.1631 0.4474; 0.8345 0.4131 0.4478; 0.6683 0.9969 0.6993; 0.8329 0.2489 0.6989; 0.6674 0.1669 0.9488; 0.8348 0.4147 0.9488; 0.6697 0.4852 0.1951; 0.8495 0.7589 0.1929; 0.6687 0.6665 0.4632; 0.8343 0.9147 0.4482; 0.6822 0.5069 0.6996; 0.8363 0.7522 0.7020; 0.6679 0.6668 0.9537; 0.8340 0.9185 0.9477"}}, "notes_on_the_results": {"doubts": ["In PBEsol the wurtzite phase's gap is under 0.6 eV, where a functional's error in the gap can weigh heavily on the responses."]}, "run_times": ["one phase's search with PET-MAD, and its r²SCAN+rVV10 relaxations in our DFT code, 2 runs (96 atoms): 58 to 135 s each on 8 vCPUs (AMD EPYC).", "one phase's r²SCAN+rVV10 relaxations in our DFT code as a clamped film, with starts and steps from PET-MAD (96 atoms): 92 s on 8 vCPUs (AMD EPYC).", "r²SCAN+rVV10 relaxations and responses to fields and strains, for 1 phase, in our DFT code (96 atoms): 114 s on one H100.", "the phases relaxed again in r²SCAN, in our DFT code, with steps from PET-MAD (96 atoms): 52 s on 8 vCPUs (AMD EPYC).", "r²SCAN relaxations and responses to fields and strains, for 1 phase, in our DFT code (96 atoms): 84 s on one H100.", "the phases relaxed again in PBEsol, in our DFT code, with steps from PET-MAD (96 atoms): 59 s on 8 vCPUs (Intel Xeon).", "PBEsol relaxations and responses to fields and strains, for 1 phase, in our DFT code (96 atoms): 70 s on one H100.", "the phases relaxed again in LDA, in our DFT code, with steps from PET-MAD (96 atoms): 51 s on 8 vCPUs (AMD EPYC).", "LDA relaxations and responses to fields and strains, for 1 phase, in our DFT code (96 atoms): 62 s on one H100.", "HSE06 single points in our DFT code, with a search for lower electronic states (96 atoms): 12 s on one H100."]}